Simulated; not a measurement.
{"formula": "Na3NpS4", "space_group": "P2/c", "property": "refractive index and optical absorption", "method": {"name": "r²SCAN by independent particles, moved to HSE06's gap, without excitons, local fields, phonons or spin–orbit coupling", "program": "dft", "known_error": "We have no test on magnets, and in our tests on 54 other crystals with direct gaps over 1.2 eV, it missed the refractive index measured below the gap by 3% on average."}, "notes": ["In a magnet one shift for all transitions is crude, and those within an ion's own shell, which colour many such crystals, are missing. With Np, spin–orbit coupling could lower the edge by anything from almost nothing to about 1.2 eV, and no value from this spectrum is corrected for that. If p, d or f levels of Np form a band edge, spin–orbit coupling mixes them, which can brighten a weak or forbidden transition, though not one that parity forbids, and can shrink the spread between polarisations. r²SCAN misplaces the f levels of Np, so the transitions from or to them are unreliable.", "Spin–orbit coupling, which is left out, splits a partly filled f shell, and may change the gap and this spectrum markedly.", "The onsets share the error of HSE06's gap. We have no test on such magnets, and in our tests on four magnetic dioxides of actinides HSE06 missed the measured gap by 0.3 eV on average.", "The remaining notes are on the crystal's structure and ground state.", "A partly filled 5f shell has several states in r²SCAN, and a calculation can end in one that is up to 0.1 eV per atom above the lowest, with another gap and another ranking of the magnetic orders.", "The ground state's moments on neptunium are the spins alone, without the orbital moments that spin–orbit coupling brings. The real moments on neptunium, and their order, may be quite different, or they may vanish.", "r²SCAN puts the filled 5f levels of neptunium too high and the empty ones too low, so the real gap may be much wider than r²SCAN's.", "With spin–orbit coupling a gap in r²SCAN is usually too narrow, so it needn't be nearer the real one than the gap without.", "r²SCAN can choose the wrong magnetic order, or give one to a crystal that really has none."], "caution": "Some of these results are doubtful; see the notes after them.", "values": {"refractive_index_at_long_wavelengths": 2.78, "electronic_permittivity": 7.71, "refractive_index_at_589_nm": 2.6, "refractive_index_at_589_nm_by_polarisation": {"along c": 1.66, "perpendicular to the bc plane": 2.81, "along b": 3.14}, "birefringence_at_long_wavelengths": 0.848, "birefringence_at_589_nm": 1.472, "abbe_number": null, "onset_of_direct_absorption_at_1_per_μm_eV": 1.21, "onset_above_band_gap_eV": 0.14, "onset_of_direct_absorption_at_10_per_μm_eV": 1.32, "direct_absorption_at_589_nm_per_μm": 13, "efficiency_of_an_ideal_solar_cell_0.5_μm_thick_by_direct_absorption_percent": 28.0}, "structure": {"cell": {"a": 6.975, "b": 8.046, "c": 6.875, "beta": 110.12}, "sites": [["Na", "2e", 0, 0.1112, 0.25], ["Na", "2e", 0, 0.6288, 0.25], ["Na", "2f", 0.5, 0.8805, 0.25], ["Np", "2f", 0.5, 0.3664, 0.25], ["S", "4g", 0.2622, 0.1471, 0.0248], ["S", "4g", 0.2831, 0.3931, 0.4986]], "relaxed_in": "r²SCAN", "starting_structure": "a calculated one from the Alexandria database"}, "ground_state": {"method": "r²SCAN", "program": "dft", "energy_above_hull_meV_per_atom": 34, "magnetic_order": "antiferromagnetic"}, "notes_on_the_results": {"notes": ["Every transition is moved up by 0.50 eV, which makes the least direct gap 1.21 eV, as in HSE06. The band gap in HSE06 is 1.06 eV, and without phonons nothing is absorbed between the two.", "The transition across r²SCAN's least direct gap is weak: its Kane energy 2|p|²/m is 0.05 eV, as a mean over polarisations. No transition at that point up to 3.0 eV higher has a mean Kane energy of 1 eV.", "Some polarisation reaches 1 per μm at 1.21 eV, and at 1.64 eV all of them do, a spread of 0.43 eV. The first polarisation lies along b and the last nearly perpendicular to the bc plane, 90° apart.", "Up to 8 eV, the mean ε₂, smoothed by 0.1 eV, has peaks of 11 at 1.5 eV, 4.6 at 3.1 eV and 4.5 at 6.2 eV.", "Light of 589 nm lies above the direct gap, so the index there is the real part of a complex one, which we haven't tested and which can change fast with the wavelength. The mean index rises by 0.0501 from 656 to 486 nm, for an Abbe number of 32.0, which doesn't count, since the crystal absorbs at or near those wavelengths.", "Sunlight (AM1.5G) offers 45.1 mA/cm² above the band gap of 1.06 eV, of which a film 500 nm thick on a mirror, with no reflection at its front, absorbs 39.5 by direct transitions. With only the radiative loss of a perfect absorber with that gap, a film's efficiency would be 28.0%.", "The remaining notes are on the crystal's structure and ground state.", "The ground state's band edges weren't searched for again with spin–orbit coupling, so its gap with that may be too wide."]}, "run_times": {"this_property": ["HSE06 single point with band energies, 2 runs (32 atoms, 12 k-points, bands at 9 k-points, spin-polarised): 12 to 16 min each on 32 vCPUs (Intel Xeon).", "PBEsol+U single point, with its SCF unconverged (32 atoms, 4 k-points, spin-polarised): 83 s on 4 vCPUs (Intel Xeon).", "PBEsol+U single point, 2 runs (32 atoms, 4 k-points, spin-polarised): 22 s to 9.6 min each on 4 vCPUs (Intel Xeon).", "PBEsol+U search for the lowest filling of the orbitals (32 atoms, 4 k-points, spin-polarised, light settings): 4.3 min on 4 vCPUs (Intel Xeon).", "r²SCAN single point with independent-particle optics, 2 runs (32 atoms, 60 k-points, spin-polarised): 42 s (1 k-point for the optics, 94 empty bands) and 55 min (183 empty bands, k·p interpolation between the k-points) on 16 vCPUs.", "Together these used 31 vCPU-hours."]}}